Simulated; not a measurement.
{"formula": "TlHgRu2O8", "space_group": "C2/m", "property": "relaxed structure and formation energy", "method": {"name": "r²SCAN", "program": "our DFT code", "known_error": "On oxides and halides in our tests, it missed measured formation enthalpies by 0.07 eV per atom and volumes by 1% on average. Its competing phases and elements may have used any of our builds. Put on one zero, their energies agreed within 0.13 meV per atom in nine of ten, but about one magnetic run in fifty ended in another state."}, "notes": ["The values with spin–orbit coupling rest on a further run, with no atom moved and the spins started along c. All the others leave it out. In our tests on six compounds, our DFT code and VASP differed by 0.01 eV per atom on average in the coupling's effect on the formation energy.", "The hull is built from a list of measured and predicted phases of these elements, in the same method. Most of those were relaxed by a learned potential and then loosely by DFT, which in a few left the potential's cell as it was.", "In our tests the cohesive energies of 22 transition metals missed by 0.4 eV per atom on average, and a compound carries its elements' errors in proportion.", "Without spin–orbit coupling, which lowers free atoms of Tl, Pb, Bi and Po, the cohesive energy is too high.", "A label such as O1 counts that element's sites, in the structure's order.", "Through its 6 O, Tl shares edges with 2 Hg, and corners with 6 Ru. Through its 6 O, Hg shares edges with 2 Tl, and corners with 6 Ru. Through its 4 O, Ru shares corners with 3 Tl and 3 Hg.", "Our list of phases has no other structure of this formula, so none was compared.", "Its gap is called direct or indirect in the zone of the magnetic cell, which is twice as large as the crystal's primitive cell and folds its bands.", "The magnetic orders were compared without spin–orbit coupling, which is strong on Ru, and can change which is lowest.", "r²SCAN can choose the wrong magnetic order, or give one to a crystal that really has none."], "caution": "Some of these results are doubtful; see the notes after them.", "values": {"formation_energy_eV_per_atom": -0.741, "energy_above_hull_meV_per_atom": 133, "cohesive_energy_eV_per_atom": 3.9, "band_gap_eV": 0.12, "gap_is_direct": false, "least_direct_gap_eV": 0.21, "density_g_per_cm3": 6.4, "volume_Å3_per_atom": 15.9, "magnetic_order": "antiferromagnetic", "kind_of_order_is_decided_in_this_method": true, "net_moment_μB_per_formula_unit": 0.0, "formation_energy_with_spin_orbit_eV_per_atom": -0.721, "band_gap_with_spin_orbit_eV": 0.12, "dimensions_of_bonding": 3, "is_polar": false, "nearest_neighbours_Å": {"Ru–O": 1.73, "Hg–O": 2.33, "Tl–O": 2.7}, "neighbours": {"Tl": "6 O (2 at 2.70 and 4 at 2.87 Å)", "Hg": "6 O (2 at 2.33 and 4 at 2.48 Å) [HgO₆ octahedron, angles 76 to 104°]", "Ru": "4 O (2 at 1.73, 1 at 1.74 and 1 at 1.75 Å) [RuO₄ tetrahedron, angles 105 to 119°]", "O1": "1 Ru at 1.74 Å and 1 Tl at 2.70 Å (Ru–O–Tl 166°)", "O2": "1 Ru at 1.75 Å and 1 Hg at 2.33 Å (Ru–O–Hg 122°)", "O3": "1 Ru at 1.73 Å, 1 Hg at 2.48 Å (Ru–O–Hg 120°) and 1 Tl at 2.87 Å"}, "shortest_distances_of_other_pairs_Å": {"Hg–Ru": 3.59, "Tl–Ru": 3.8}, "lowest_mixture_of_other_formulas": [{"formula": "Hg2Ru2O7", "space_group": "Fd-3m", "share_of_atoms": 0.458, "formation_energy_eV_per_atom": -0.861}, {"formula": "Tl2Ru2O7", "space_group": "Fd-3m", "share_of_atoms": 0.458, "formation_energy_eV_per_atom": -1.04, "structure_is_from": "the Materials Project"}, {"formula": "O2", "space_group": "C2/m", "share_of_atoms": 0.083, "formation_energy_eV_per_atom": -0.028, "structure_is_from": "the Materials Project"}], "energy_above_that_mixture_meV_per_atom": 133}, "structure": {"cell": {"a": 9.924, "b": 6.149, "c": 7.618, "beta": 124.83}, "sites": [["Tl", "2a", 0, 0, 0], ["Hg", "2d", 0, 0.5, 0.5], ["Ru", "4i", 0.2478, 0, 0.6981], ["O", "4i", 0.1221, 0, 0.4201], ["O", "4i", 0.4479, 0, 0.7626], ["O", "8j", 0.2058, 0.2424, 0.7744]], "relaxed_in": "r²SCAN", "before_relaxation": {"source": "a calculated one from the Alexandria database", "space_group": "C2/m", "cell": {"a": 11.08, "b": 5.995, "c": 6.829, "beta": 111.11}, "sites": [["Tl", "2a", 0, 0, 0], ["Hg", "2d", 0, 0.5, 0.5], ["Ru", "4i", 0.2134, 0, 0.6906], ["O", "4i", 0.1532, 0, 0.4138], ["O", "4i", 0.3824, 0, 0.7725], ["O", "8j", 0.1467, 0.2388, 0.7642]]}}, "notes_on_the_results": {"notes": ["DFT reaches this structure both by itself and after a learned potential has taken the relaxation's first steps. No distortion of lower symmetry was looked for, except any that an order of spins or orbitals brings, so the crystal may be unstable against one.", "The crystal's relaxation moved far from the starting structure.", "The formation energy is relative to hcp Tl, solid Hg, hcp Ru and O₂ molecules.", "Spin–orbit coupling changes the gap by at most a third, and on average narrows the direct gaps by under a third of the least one, so the bands are taken not to be inverted by it.", "Without a U, the gap in r²SCAN of a compound with moments on an open d shell can be several times too narrow."]}, "run_times": {"relaxation_and_ground_state": ["The learned potential PET-MAD, first guess at the structure, which DFT may not use (12 atoms): 13 s on 4 vCPUs (AMD EPYC).", "Our DFT code, r²SCAN single point, 12 runs (12 atoms): from 11 s (100 k-points, light settings) to 51 s (100 k-points, spin-polarised, light settings) on 4 vCPUs (Intel Xeon), summing to 5.6 min.", "Our DFT code, r²SCAN single point, 22 runs (spin-polarised): from 5 s (24 atoms, 50 k-points, light settings) to 41 s (24 atoms, 64 k-points, light settings) on 16 vCPUs (Intel Xeon), summing to 6.1 min.", "Our DFT code, r²SCAN relaxation, 13 runs (spin-polarised): from 20 s (12 atoms, 72 k-points, 7 steps) to 5.7 min (24 atoms, 100 k-points, 9 steps) on 16 vCPUs (Intel Xeon), summing to 19 min.", "Our DFT code, r²SCAN single point with band energies, 4 runs (24 atoms, spin-polarised): from 17 s (36 k-points, bands at 14 k-points) to 84 s (100 k-points, bands at 111 k-points) on 16 vCPUs (Intel Xeon), summing to 3.5 min.", "Our DFT code, r²SCAN+SOC single point with band energies, 2 runs (24 atoms, 36 k-points): 69 s (with a search for the band edges over many further k-points) and 88 s (bands at 14 k-points) on 16 vCPUs (Intel Xeon).", "Together these used 8.7 vCPU-hours."]}}